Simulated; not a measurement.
{"property": "formation energy and charge levels of a defect in a 2D semiconductor or insulator", "host": "monolayer GeS (puckered)", "formula": "GeS", "defect": "Al on a site of Ge", "symbol": "Al_Ge", "series": ["Atoms on a site of Ge, in monolayer GeS, with what is put in changing", "Monolayers with Al on the site of a cation, with the host changing"], "method": "Plane-wave PAW DFT in our DFT code, on a free-standing monolayer that repeats only in its plane, with no symmetry and no vibrations. r²SCAN+rVV10 made 81 rough relaxations in a cell of 48 sites at one k-point, from different sites, remade bonds, random moves and net spins, and from the lowest neutral shapes among 120 relaxations in the learned potential PET-MAD and in another. r²SCAN+rVV10 relaxed the lowest few at each charge in the main cell of 100 sites at Γ, and HSE06, which has no dispersion here, relaxed the lowest few of those, and each charge's shape at the next. r²SCAN+rVV10 also tried HSE06's lowest. rev-vdW-DF2 relaxed only r²SCAN+rVV10's lowest, or failing that HSE06's. Each of these three functionals has its own lattice, which is held. Forces were brought under 0.025 eV/Å. The charges from −2 to +2 were tried. The screened hybrid is a single point on HSE06's structure. It is r²SCAN with a share of exact exchange that follows the sheet's calculated screening, from 12% at short range to 100% at long range. Spin–orbit coupling is only in the values that name it, which are single points with any moment along the normal. Each listed charge's lowest state in the main cell was tested by our DFT code's search for lower electronic states. A charged cell is corrected to a lone defect by our own form of the dielectric-slab correction (after Komsa and others, Phys. Rev. X 4, 031044), with r²SCAN+rVV10's static polarisabilities and the far atoms' potentials.", "lab_check_and_known_error": "This kind missed its lab check for levels, sites and ionisation energies, and passed it for the type of doping. The levels were measured by tunnelling in Mo and W dichalcogenides on substrates, while these sheets are free, and are themselves uncertain by 0.1 to 0.35 eV. With spin–orbit shifts added, HSE06's one-electron levels missed 21 measured depths by 0.30 eV on average (14% of the gap, against a mark of 10%), mostly by being shallower, and ordered 87% of clearly different pairs rightly. Its charge transition levels missed 12 by 0.29 eV (15%), the screened hybrid's by 0.27 (14%), and both ordered only 55% rightly. HSE06 had the measured type of doping in 24 of 26 cases, and the site, shape or spin in 10 of 14, some of them measured on thicker crystals, and two hosts' ionisation energies missed by 3% on average. Before doubtful measurements were set aside those were 25 of 29, 10 of 15 and, for three hosts, 6%. No formation energy was checked against a measurement. In r²SCAN+rVV10, and mostly in Mo and W dichalcogenides, a cell about twice as large moved formation energies and levels by 0.02 eV on average (under 1% of the mean energy or gap), though a shallow carrier's can move by 0.2. In that functional VASP repeated 49 formation energies to 0.02 eV on average (0.7% of their mean size), and 99 levels to under 0.01 eV (0.3% of the gap). In 59 cases from across this kind, a search with three times the starts found an HSE06 state that was over 0.1 eV lower (4% of a typical gap) at 10 of 195 charges, by up to 0.85 eV, though at none in a Mo or W dichalcogenide.", "definitions": "A defect counts as named while its guests stay near their sites and no other atom leaves its own by most of a bond. Other defects of the same atoms, such as swaps, weren't searched in full. Charge transition levels are thermodynamic, between the lowest shapes and spins found at each charge, and include the weakly screened energy of charging a sheet in vacuum. Of the band gaps, only the screened hybrid's and G₀W₀'s have that energy too, so a level just beyond another method's edge (a negative depth) can be inside a free sheet's gap. The screened hybrid's depths can be a few tenths of an eV too large, as its gap is mostly wider than G₀W₀'s and lacks spin–orbit coupling. A substrate or a dielectric would narrow the gap, and make donors and acceptors shallower. A carrier spreads over the cell if its mean weight on the outer half of the atoms is over 60% of that on all. A charge that is only such a carrier isn't counted, and a method that doesn't hold a charge has no value for its levels. A defect that is positive at mid-gap acts as a donor, and one that is negative as an acceptor, while a neutral one may still be a deep trap. There two charges are given where a level lies within 0.1 eV, and a neutral defect's spread carrier counts as given up. The screening length is 2π times the in-plane polarisability. One-electron levels are Kohn–Sham eigenvalues above that method's valence band, aligned by the far atoms with no charge correction. They're among the ten bands on either side of the last filled one, less those that spread over the cell. Without spin or spin–orbit coupling each holds two electrons. HSE06's solid reservoirs have r²SCAN+rVV10's cells, which are scaled to its own minimum unless they hold layers, chains or molecules. In a limit that is rich in one of the host's elements, the monolayer sets the other's, and no further compound is considered. A method in which the monolayer is unstable against its elements has no such limits. Heights count from the bent sheet, and nearest atoms are in Å from the defect's middle, with z along the normal. Moments are Hirshfeld's. A small v is a vacancy.", "notes": ["Al_Ge(+1) ended with another shape in rev-vdW-DF2 than it started with.", "At the charge +2, r²SCAN+rVV10 didn't hold a further hole at the defect.", "In r²SCAN+rVV10 the level to the charge -2 lies well inside the conduction band, and isn't listed."], "host_values": {"lattice_constants_Å": {"HSE06": [3.543, 4.653], "r²SCAN+rVV10": [3.533, 4.606], "rev-vdW-DF2": [3.67, 4.376]}, "bonds_in_HSE06_Å": {"Ge–S": [2.4, 2.41]}, "band_gap_eV": {"HSE06": 2.46, "screened hybrid": 3.46, "r²SCAN+rVV10": 1.98, "rev-vdW-DF2": 1.65, "r²SCAN+rVV10 with spin–orbit coupling": 1.96, "G₀W₀ from r²SCAN, on HSE06's structure": 3.44}, "valence_band_from_the_vacuum_eV": {"HSE06": -5.59, "screened hybrid": -6.14, "r²SCAN+rVV10": -5.34, "rev-vdW-DF2": -5.16, "r²SCAN+rVV10 with spin–orbit coupling": -5.34}, "static_screening_length_in_r²SCAN+rVV10_Å": 34.8, "carriers_trapped_by_the_perfect_sheet": {"about": "In the same cells and methods, the sheet with no defect was searched for a pair of holes or of electrons that traps itself, from joined atoms and broken bonds, and in HSE06 for a single carrier, from a few distortions. A positive depth means that they are lower trapped than in the band, and a negative one that the state is metastable. No barrier to trapping was calculated, and none of this was checked against a measurement.", "states": [{"carriers": "an electron", "structure_in_HSE06": "No bond is made or broken. The sheet bends by 0.1 Å across the cell. The largest moment is 0.28 μB, on Ge.", "transition": "(0/-1)", "below_the_conduction_band_eV": {"HSE06": -0.33, "screened hybrid": 0.19}}, {"carriers": "two electrons", "structure_in_HSE06": "One S lies 0.87 Å outwards and 0.64 Å sideways from a site of S, with 2 Ge at 2.31 Å. From it, that site's other neighbours are 1 Ge at 3.06 Å. Of the host's atoms, these have drawn apart: Ge–S from 2.41 to 3.12 Å and Ge–S from 2.41 to 3.13 Å. The sheet bends by 0.4 Å across the cell.", "transition": "(0/-2)", "below_the_conduction_band_eV": {"HSE06": -0.29, "screened hybrid": 0.2, "r²SCAN+rVV10": -0.5}}, {"carriers": "a hole", "structure_in_HSE06": "No bond is made or broken. The sheet bends by 0.2 Å across the cell. The largest moment is 0.40 μB, on Ge.", "transition": "(+1/0)", "above_the_valence_band_eV": {"HSE06": -0.45, "screened hybrid": 0.01}}, {"carriers": "two holes", "structure_in_HSE06": "One S lies 0.40 Å outwards and 1.13 Å sideways from a site of S, with 3 Ge at 2.27, 2.50 and 2.58 Å. From it, that site's other neighbours are 1 Ge at 4.03 Å. The sheet bends by 0.5 Å across the cell.", "transition": "(+2/0)", "above_the_valence_band_eV": {"HSE06": -0.61, "screened hybrid": -0.24, "r²SCAN+rVV10": -0.97}}]}, "formation_energy_eV_per_formula_unit": {"HSE06": -0.44, "r²SCAN+rVV10": -0.32, "rev-vdW-DF2": -0.46}}, "formation_energy_when_neutral_eV": {"from fcc Al and diamond-structure Ge": {"HSE06": -0.72, "r²SCAN+rVV10": -0.7, "rev-vdW-DF2": -0.56}, "on the two limits": "They are lower bounds, since a guest's own compounds with the host's elements may form first, which can raise them by several eV.", "Ge-rich, with Al from fcc Al": {"HSE06": -0.72, "r²SCAN+rVV10": -0.7, "rev-vdW-DF2": -0.56}, "S-rich, with Al from fcc Al": {"HSE06": -1.17, "r²SCAN+rVV10": -1.03, "rev-vdW-DF2": -1.02}}, "charge_with_the_Fermi_level_at_mid_gap": {"HSE06": "0", "screened hybrid": "0", "r²SCAN+rVV10": "0", "rev-vdW-DF2": "+1 or 0"}, "charges_stable_within_the_gap": {"HSE06": [1, 0, -1], "screened hybrid": [1, 0, -1]}, "charge_transition_levels": [{"transition": "(+1/0)", "from_the_vacuum_eV": {"HSE06": -4.59, "screened hybrid": -4.77, "r²SCAN+rVV10": -4.7, "rev-vdW-DF2": -4.4, "r²SCAN+rVV10 with spin–orbit coupling": -4.7}, "above_the_valence_band_eV": {"HSE06": 1.0, "screened hybrid": 1.37, "r²SCAN+rVV10": 0.64, "rev-vdW-DF2": 0.76, "r²SCAN+rVV10 with spin–orbit coupling": 0.64}, "below_the_conduction_band_eV": {"HSE06": 1.46, "screened hybrid": 2.09, "r²SCAN+rVV10": 1.34, "rev-vdW-DF2": 0.9, "r²SCAN+rVV10 with spin–orbit coupling": 1.32}}, {"transition": "(0/-1)", "from_the_vacuum_eV": {"HSE06": -3.85, "screened hybrid": -3.89, "r²SCAN+rVV10": -3.85, "rev-vdW-DF2": -3.85, "r²SCAN+rVV10 with spin–orbit coupling": -3.85}, "above_the_valence_band_eV": {"HSE06": 1.74, "screened hybrid": 2.25, "r²SCAN+rVV10": 1.49, "rev-vdW-DF2": 1.31, "r²SCAN+rVV10 with spin–orbit coupling": 1.48}, "below_the_conduction_band_eV": {"HSE06": 0.71, "screened hybrid": 1.21, "r²SCAN+rVV10": 0.49, "rev-vdW-DF2": 0.35, "r²SCAN+rVV10 with spin–orbit coupling": 0.47}}], "agreement_of_the_methods": "HSE06, r²SCAN+rVV10 and rev-vdW-DF2 agree on the sign of the formation energy from the elements, and span 0.16 eV, or 22% of the largest. HSE06, screened hybrid, r²SCAN+rVV10 and rev-vdW-DF2 agree on its charge at mid-gap, though a level lies close to there. From the vacuum, the 4 functionals' (+1/0) levels span 0.37 eV, or 15% of HSE06's gap. From the vacuum, the 4 functionals' (0/-1) levels span 0.04 eV, or 2% of HSE06's gap.", "states": [{"charge": 1, "method": "HSE06", "net_spin_μB": 0, "structure": "One S lies 0.68 Å outwards and 1.29 Å sideways from a site of S, with 1 Al at 2.29 Å and 2 Ge at 2.35 and 2.62 Å. From it, that site's other neighbours are 1 Ge at 3.50 Å. One Al lies 0.65 Å inwards and 0.20 Å sideways from a site of Ge, with 4 S at 2.26 and 2.29 (×3) Å. Those two sites are 3.53 Å apart. Of the host's atoms, these have drawn together: Ge–Ge from 3.91 to 2.69 Å. The sheet bends by 0.3 Å across the cell.", "Bader_charges_e": ["S -1.12", "Al +2.32"], "one_electron_levels_in_the_gap_eV": {"HSE06": ["2.05: empty, 63% on Ge, 34% on S", "2.31: empty, 63% on Ge, 36% on S"], "r²SCAN+rVV10 with spin–orbit coupling": ["1.46 (×2): empty", "1.82 (×2): empty"]}, "charge_correction_eV": 0.64, "nearest_atoms": ["S -0.11 0.23 1.65", "Al 0.86 -1.57 0.62", "Ge -0.93 0.62 -0.52", "S 2.69 -2.85 0.98", "Ge -2.15 2.81 0.45", "Ge 1.08 2.56 1.54", "S -0.75 -3.17 0.93", "S 0.87 -0.57 -1.44", "S 0.94 3.38 -0.76", "Ge -2.66 -1.76 1.33", "S 3.00 1.28 0.99", "S -4.13 1.52 0.64", "S -2.51 -1.02 -0.99", "Ge 2.74 -3.93 -1.28", "Ge -0.79 -4.08 -1.35", "Ge 4.64 -1.40 1.16"], "next_states_found": [{"higher_by_eV": {"HSE06": 0.27}, "net_spin_μB": 0, "structure": "One Al lies 0.87 Å inwards and 0.27 Å sideways from a site of Ge, with 3 S at 2.19 Å. The sheet bends by 0.3 Å across the cell."}]}, {"charge": 0, "method": "HSE06", "net_spin_μB": 1, "structure": "One S lies 0.49 Å outwards and 1.32 Å sideways from a site of S, with 1 Al at 2.29 Å and 2 Ge at 2.42 and 2.50 Å. From it, that site's other neighbours are 1 Ge at 3.40 Å. One Al lies 0.73 Å inwards and 0.12 Å sideways from a site of Ge, with 4 S at 2.22 and 2.29 (×3) Å. Around a taken site of S, Ge–Ge has closed from 3.91 to 2.78 Å. Those two sites are 3.54 Å apart. The sheet bends by 0.2 Å across the cell.", "largest_moments_μB": ["Ge 0.39", "Ge 0.25", "S 0.11"], "Bader_charges_e": ["S -1.15", "Al +2.32"], "one_electron_levels_in_the_gap_eV": {"HSE06": ["0.69: up, filled, 66% on Ge, 32% on S", "1.88: down, empty, 69% on Ge, 29% on S"], "r²SCAN+rVV10 with spin–orbit coupling": ["0.60: filled", "1.43: empty"]}, "nearest_atoms": ["S -0.11 0.23 1.36", "Al 0.90 -1.59 0.42", "Ge -0.94 0.81 -0.83", "Ge -2.32 2.71 0.65", "S 2.69 -2.92 0.95", "S 1.08 -0.93 -1.70", "Ge 1.12 2.41 1.43", "S -0.76 -3.13 0.81", "Ge -2.64 -1.66 1.19", "S 0.90 3.40 -0.81", "S 2.99 1.14 0.76", "Ge 2.77 -3.90 -1.32", "Ge -0.83 -4.03 -1.45", "S -4.32 1.45 0.73", "S -2.58 -0.94 -1.09", "Ge 2.90 0.62 -1.64", "Ge 4.63 -1.48 1.10"]}, {"charge": -1, "method": "HSE06", "net_spin_μB": 0, "structure": "One S lies 0.44 Å outwards and 1.35 Å sideways from a site of S, with 1 Al at 2.27 Å and 2 Ge at 2.45 and 2.47 Å. From it, that site's other neighbours are 1 Ge at 3.34 Å. One Al lies 0.73 Å inwards and 0.09 Å sideways from a site of Ge, with 4 S at 2.21, 2.27 and 2.30 (×2) Å. Around a taken site of S, Ge–Ge has closed from 3.91 to 3.43 Å. Those two sites are 3.53 Å apart. Of the host's atoms, these have drawn together: Ge–Ge from 3.91 to 2.64 Å. Of the host's atoms, these have drawn apart: Ge–S from 2.41 to 3.42 Å. The sheet bends by 0.3 Å across the cell.", "Bader_charges_e": ["S -1.18", "Al +2.31"], "one_electron_levels_in_the_gap_eV": {"HSE06": ["1.06: filled, 75% on Ge, 23% on S"], "r²SCAN+rVV10 with spin–orbit coupling": ["0.99 (×2): filled"]}, "charge_correction_eV": 0.67, "nearest_atoms": ["S -0.10 0.23 1.19", "Al 0.90 -1.61 0.30", "Ge -1.06 0.99 -0.95", "Ge -2.35 2.63 0.66", "S 2.69 -2.92 0.93", "Ge 1.14 2.34 1.32", "S 1.23 -1.37 -1.87", "S -0.80 -3.11 0.75", "Ge -2.65 -1.57 1.09", "S 2.96 1.07 0.54", "S 0.88 3.46 -0.88", "Ge 2.81 -3.78 -1.37", "Ge -0.86 -3.95 -1.50", "Ge 2.83 0.37 -1.84", "S -4.37 1.38 0.68", "S -2.62 -0.90 -1.18", "Ge 4.64 -1.49 1.02"], "next_states_found": [{"higher_by_eV": {"HSE06": 0.1}, "net_spin_μB": 0, "structure": "One S lies 1.20 Å outwards and 0.80 Å sideways from a site of S, with 1 Al at 2.21 Å and 1 Ge at 2.27 Å. From it, that site's other neighbours are 1 Ge at 4.27 Å. One Al lies 0.64 Å inwards and 1.25 Å sideways from a site of S, with 3 S at 2.21 and 2.37 (×2) Å and 1 Ge at 2.60 Å. A site of Ge is empty, and around it S–S is 3.56 Å, against 3.54 Å in the perfect sheet. Those two sites are 2.41 Å apart. The sheet bends by 0.4 Å across the cell."}]}], "lowest_neutral_shapes_of_the_search": [{"method": "r²SCAN+rVV10, roughly, in the small cell", "above_the_lowest_eV": 0.0, "net_spin_μB": 1, "structure": "One S lies 0.52 Å outwards and 1.30 Å sideways from a site of S, with 1 Al at 2.29 Å and 2 Ge at 2.42 and 2.51 Å. From it, that site's other neighbours are 1 Ge at 3.40 Å. One Al lies 0.70 Å inwards and 0.11 Å sideways from a site of Ge, with 4 S at 2.23 and 2.29 (×3) Å. Around a taken site of S, Ge–Ge has closed from 3.90 to 2.79 Å and Ge–Ge has closed from 3.90 to 3.43 Å. Those two sites are 3.48 Å apart."}, {"method": "r²SCAN+rVV10, roughly, in the small cell", "above_the_lowest_eV": 0.26, "net_spin_μB": 1, "structure": "One S lies 0.98 Å outwards and 0.57 Å sideways from a site of S, with 1 Al at 2.17 Å and 1 Ge at 2.32 Å. From it, that site's other neighbours are 1 Ge at 3.77 Å. One Al lies 0.97 Å inwards and 0.95 Å sideways from a site of Ge, with 3 S at 2.17, 2.26 and 2.29 Å and 1 Ge at 2.67 Å. Those two sites are 2.40 Å apart. The sheet bends by 0.2 Å across the cell."}, {"method": "r²SCAN+rVV10, roughly, in the small cell", "above_the_lowest_eV": 0.27, "net_spin_μB": 1, "structure": "One Al lies 0.28 Å inwards and 0.09 Å sideways from a site of Ge, with 3 S at 2.30 Å."}, {"method": "r²SCAN+rVV10, roughly, in the small cell", "above_the_lowest_eV": 0.53, "net_spin_μB": 1, "structure": "One Al lies 1.29 Å inwards and 0.64 Å sideways from a site of Ge, with 3 S at 2.21 and 2.23 (×2) Å and 2 Ge at 2.79 Å. The sheet bends by 0.1 Å across the cell."}], "run_times": ["r²SCAN+rVV10 single point in our DFT code (48 atoms): 17 s on 4 vCPUs (AMD EPYC).", "r²SCAN+rVV10 rough relaxations of the search, up to eight in turn, in our DFT code, 16 runs (48 atoms): 64 to 2,691 s each on 4 vCPUs (AMD EPYC 9755).", "relaxations with a learned potential, and not DFT (48 atoms): 2 s on one shared H100.", "relaxations with the learned potential PET-MAD, and not DFT (48 atoms): 122 s on 16 vCPUs (AMD EPYC).", "r²SCAN+rVV10 single point in our DFT code, 5 runs (100 atoms): 32 to 105 s each on 16 vCPUs (AMD EPYC, AMD EPYC 9755, Intel Xeon, Intel Xeon 6975P-C).", "r²SCAN+rVV10 relaxation in our DFT code, 10 runs (100 atoms): 81 to 325 s each on 16 vCPUs (AMD EPYC 9755, Intel Xeon 6975P-C).", "HSE06 single point in our DFT code (100 atoms): 12 s on one H200.", "HSE06 relaxation in our DFT code, 9 runs (100 atoms): 12 to 22 s each on one H100.", "HSE06 search for a lower electronic state in our DFT code, 4 runs (100 atoms): 24 to 36 s each on one H100.", "r²SCAN+rVV10 search for a lower electronic state in our DFT code, 4 runs (100 atoms): 144 to 205 s each on 16 vCPUs (AMD EPYC 9755, Intel Xeon 6975P-C).", "screened hybrid single point in our DFT code (100 atoms): 23 s on one H200.", "screened hybrid single point with a search for a lower electronic state in our DFT code, 3 runs (100 atoms): 31 to 71 s each on one H100.", "rev-vdW-DF2 single point in our DFT code (100 atoms): 49 s on 16 vCPUs (Intel Xeon).", "rev-vdW-DF2 relaxation with a search for a lower electronic state in our DFT code, 3 runs (100 atoms): 106 to 276 s each on 16 vCPUs (AMD EPYC 9755).", "r²SCAN+rVV10 spin–orbit single point in our DFT code (100 atoms): 9 s on one H200.", "r²SCAN+rVV10 spin–orbit single point with a search for a lower electronic state in our DFT code, 3 runs (100 atoms): 13 to 24 s each on one H100."]}